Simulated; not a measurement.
{"formula": "Ag4Ga2Al", "space_group": "P-1", "property": "relaxed structure and formation energy", "method": {"name": "r²SCAN", "program": "dft", "known_error": "On alloys and other crystals with few anions or none in our tests, it missed measured formation enthalpies by 0.05 eV per atom and volumes by 1.5% on average. Its competing phases and elements may have used any of our builds. Put on one zero, their energies agreed within 0.13 meV per atom in nine of ten, but about one magnetic run in fifty ended in another state."}, "notes": ["A learned potential took the relaxation's first steps, and DFT finished it. No distortion of lower symmetry was looked for, except any that an order of spins or orbitals brings, so the crystal may be unstable against one.", "The hull is built from a list of measured and predicted phases of these elements, in the same method. Most of those were relaxed by a learned potential and then loosely by DFT, which in a few left the potential's cell as it was.", "In our tests the cohesive energies of 22 transition metals missed by 0.4 eV per atom on average, and a compound carries its elements' errors in proportion.", "The states at the Fermi level are averaged over about 0.1 eV.", "A label such as Ag1 counts that element's sites, in the structure's order.", "The formation energy is relative to fcc Ag, α-Ga and fcc Al.", "Our list of phases has no other structure of this formula, so none was compared."], "values": {"formation_energy_eV_per_atom": 0.026, "energy_above_hull_meV_per_atom": 70, "cohesive_energy_eV_per_atom": 2.94, "band_gap_eV": 0.0, "states_at_fermi_level_per_eV_per_atom": 0.25, "unenhanced_sommerfeld_coefficient_mJ_per_K2_per_mol_of_atoms": 0.6, "density_g_per_cm3": 8.46, "volume_Å3_per_atom": 16.77, "magnetic_order": "none", "dimensions_of_bonding": 3, "is_polar": false, "nearest_neighbours_Å": {"Ag–Ag": 2.78, "Ag–Al": 2.79, "Ag–Ga": 2.8}, "neighbours": {"Ag1": "6 Ag at 2.78 to 3.01 Å, 4 Ga at 2.80 to 3.02 Å and 2 Al at 2.89 Å [cuboctahedron]", "Ag2": "2 Al at 2.79 and 2.82 Å, 6 Ag at 2.81 to 3.04 Å and 4 Ga (1 at 2.81, 2 at 2.84 and 1 at 2.92 Å) [cuboctahedron]", "Ga": "8 Ag at 2.80 to 3.02 Å, 2 Al at 2.85 and 2.98 Å and 2 Ga at 2.86 and 2.96 Å [cuboctahedron]", "Al": "8 Ag (2 at 2.79, 2 at 2.82 and 4 at 2.89 Å) and 4 Ga (2 at 2.85 and 2 at 2.98 Å) [cuboctahedron]"}, "lowest_mixture_of_other_formulas": [{"formula": "Ag4Al", "space_group": "P2_13", "share_of_atoms": 0.714, "formation_energy_eV_per_atom": -0.062, "structure_is_by_analogy": true}, {"formula": "Ga", "share_of_atoms": 0.286}], "energy_above_that_mixture_meV_per_atom": 70}, "structure": {"cell": {"a": 4.855, "b": 5.073, "c": 5.063, "alpha": 103.51, "beta": 97.57, "gamma": 100.15}, "sites": [["Ag", "2i", 0.282, 0.1451, 0.5693], ["Ag", "2i", 0.4248, 0.7174, 0.8577], ["Ga", "2i", 0.1451, 0.5751, 0.2801], ["Al", "1a", 0, 0, 0]], "relaxed_in": "r²SCAN", "before_relaxation": {"source": "a calculated one from the Alexandria database", "space_group": "P-1", "cell": {"a": 4.895, "b": 5.107, "c": 5.136, "alpha": 102.44, "beta": 97.83, "gamma": 99.55}, "sites": [["Ag", "2i", 0.2814, 0.1477, 0.5707], ["Ag", "2i", 0.4238, 0.7185, 0.8591], ["Ga", "2i", 0.1477, 0.5756, 0.2817], ["Al", "1a", 0, 0, 0]]}}, "notes_on_the_results": {"notes": ["No lower state came from starting with parallel spins."]}, "run_times": {"relaxation_and_ground_state": ["The learned potential PET-MAD, first guess at the structure, which DFT may not use (7 atoms): 10 s on 4 vCPUs (AMD EPYC).", "r²SCAN single point, 2 runs (7 atoms): 15 s (96 k-points, spin-polarised) and 17 s (315 k-points, light settings) on 4 vCPUs (AMD EPYC).", "r²SCAN single point, 3 runs (7 atoms): from 10 s (315 k-points, spin-polarised, light settings) to 14 s (840 k-points) on 16 vCPUs (AMD EPYC), summing to 34 s.", "r²SCAN relaxation, 2 runs (7 atoms): 19 s (360 k-points, 8 steps) and 23 s (840 k-points, 5 steps) on 16 vCPUs (AMD EPYC).", "r²SCAN single point with band energies (7 atoms, 420 k-points, bands at 1,024 k-points): 18 s on 16 vCPUs (AMD EPYC).", "Together these used 28 vCPU-minutes."]}}